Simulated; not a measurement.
{"formula": "K2Pa2Se5", "space_group": "Cmce", "property": "magnetic ground state among collinear orders", "method": {"name": "r²SCAN+rVV10", "program": "dft", "known_error": "On compounds of Ce, Yb and the actinides in our tests, it told rightly whether a magnet has a net moment or is an antiferromagnet in 29 of 41, and gave moments to 30 of 43 that have no magnetic order. Its competing phases and elements may have used any of our builds. Put on one zero, their energies agreed within 0.13 meV per atom in nine of ten, but about one magnetic run in fifty ended in another state."}, "notes": ["The moments are spins alone, and a site's is that within a sphere whose radius is about 0.4 of its atom's shortest bond.", "A label such as Se1 counts that element's sites, in the structure's order.", "The values with spin–orbit coupling rest on a further run, with no atom moved and the spins started along c. All the others leave it out.", "Few compounds of Pa have been made, so a missing competing phase is likelier than usual.", "A partly filled 5f shell has several states in r²SCAN, and a calculation can end in one that is up to 0.1 eV per atom above the lowest, with another gap and another ranking of the magnetic orders.", "The moments on protactinium are the spins alone, without the orbital moment, which opposes the spin and is usually as large or larger. The real moments on protactinium, and their order, may be quite different, or they may vanish.", "r²SCAN puts the filled 5f levels of protactinium too high and the empty ones too low, so the real gap may be much wider than r²SCAN's."], "caution": "Some of these results are doubtful; see the notes after them.", "structure": {"cell": {"a": 15.871, "b": 7.908, "c": 7.912}, "sites": [["K", "8d", 0.2056, 0, 0], ["Pa", "8f", 0, 0.1565, 0.3434], ["Se", "4a", 0, 0, 0], ["Se", "16g", 0.1163, 0.1477, 0.6474]], "relaxed_in": "r²SCAN+rVV10", "starting_structure": "a calculated one from the Alexandria database"}, "values": {"magnetic_order": "ferromagnetic", "kind_of_order_is_decided_in_this_method": false, "net_moment_μB_per_formula_unit": 2.0, "magnetisation_T": 0.094, "site_moments_μB": {"Pa": 0.87, "Se1": -0.04, "Se2": -0.04}, "with_spin_orbit": {"sizes_of_spin_moments_μB": {"Pa": 0.77}, "net_spin_moment_μB_per_formula_unit": 1.85}, "without_it_on_the_same_k_points": {"sizes_of_spin_moments_μB": {"Pa": 0.87}, "net_spin_moment_μB_per_formula_unit": 2.0}}, "ground_state": {"method": "r²SCAN+rVV10", "program": "dft", "energy_above_hull_meV_per_atom": 1}, "notes_on_the_results": {"notes": ["By their coarse meshes of k-points, the list's energies can be several meV off.", "The magnetic order is undecided, since the lowest states are too close to rank with confidence. One of them has opposed spins and no net moment, and the values are for another. The pairs that Se bridges at over 140° are Pa–Se–Pa at 5.97 Å (180°).", "This is the lowest state found from 13 collinear starts. The list's distances and energies, per Pa, are from rougher runs with fewer k-points, on the structure relaxed from parallel spins. With the full k-points, and relaxed only where that promised a gain, the best other state lies 0.1 meV per Pa higher. The list leaves out further states, from +26 up."]}}